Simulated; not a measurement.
{"material": "amorphous Sb₂₇P₇Te₆₆", "family": "selector and phase-change alloys", "design": {"base": "Te", "second": "P", "second_percent": 7, "third": "Sb", "third_percent": 27, "fourth": null, "fourth_percent": 0}, "nominal_atomic_percent": {"P": 7.0, "Sb": 27.0, "Te": 66.0}, "method": "One cell of this glass, which learned potentials quenched from the melt and DFT then relaxed. One cell's values scatter about the glass's. The melts were cooled under a load, which was chosen to bring six trial glasses near their measured densities. So fast a quench leaves more disorder than a real glass has, and the composition may really crystallise or unmix. VASP then calculated the cells in r²SCAN+rVV10 at one k-point, without spin. A cell counts as relaxed if no force is over 0.15 eV/Å. A learned potential proposes how the ions follow a strain or a field, and directions in which it slides are pinned. That can leave one cell's modulus a fifth too high. The moduli are Voigt's averages, an upper bound. Neighbours are counted within 0.4 Å of the sum of their covalent radii but not across four-membered rings, and their means are over the atoms. The mean bond length averages each kind of bond's median. The formation energy is from the elements' crystals and molecules, whose runs had their own cutoff and k-meshes, with no correction. The electrons' responses are plain r²SCAN's. The spectrum is of independent electrons on a finer mesh, with the empty bands raised by HSE06's shift. Tauc's line is fitted where α is 100,000 to 400,000 per cm. The index is at 1550 nm, from that spectrum alone. The index leaves out the defects' absorption, below the Tauc gap or under 0.25 eV in r²SCAN. A nearly gapless cell's index can be a fifth from the others'.", "check_against_measurements": {"summary": "Against measurements on chalcogenide films and glasses, this method's mean error, and its root-mean-square error in a change, were: density 3% low and 4% (32 cases, and 1 with no value); Young's modulus 14% low and 20% (32 cases); index 7% high and 11% (18 cases); dielectric constant κ 4% high and 24% (8 cases, and 2 with no value); Tauc gap 22% low and 29% (27 cases). Over amorphous materials of all sorts, they were 1% high and 2% for 50 bond lengths, and 1% high and 13% for 53 coordination numbers. Between like materials the Tauc gap did no better than predicting no change. There were too few cases to judge dielectric constant κ. No formation energy or thermal conductivity was compared.", "properties": {"density": {"bar": "met", "least_change_taken_as_resolved": "10%"}, "Young's modulus": {"bar": "missed, with an error in a change of 20%, against a bar of 13% and 44% for predicting no change", "least_change_taken_as_resolved": "22%"}, "refractive index": {"bar": "missed, with an error in a change of 11%, against a bar of 3.5% and 22% for predicting no change", "least_change_taken_as_resolved": "13%"}, "mean bond length": {"bar": "missed, with an error in a change of 2.7% among films, against a bar of 2% and 22% for predicting no change", "least_change_taken_as_resolved": "4%"}, "mean coordination number": {"bar": "missed, with an error in a change of 13% (15% among films), against a bar of 10% and 69% for predicting no change", "least_change_taken_as_resolved": "17%"}}, "failed": {"Tauc gap, between like materials": "an error in a change of 29%, against a bar of 9% and 24% for predicting no change"}}, "atoms_in_the_cell": {"P": 7, "Sb": 27, "Te": 66}, "density_g_per_cm3": 5.757, "youngs_modulus_gpa": 20.436, "mean_coordination": 2.64, "mean_bond_length_angstrom": 2.864, "formation_energy_ev_per_atom": 0.051, "refractive_index": 5.359, "tauc_gap_ev": 0.407, "bulk_modulus_gpa": 20.861, "shear_modulus_gpa": 7.644, "hse06_gap_between_levels_at_gamma_ev": 0.257, "failures": ["It gave no response to a field. Its gap in r²SCAN is under 0.25 eV, which is too narrow for a finite field."], "structure_from_the_learned_potential": {"cubic_cell_side_angstrom": 14.903, "positions_angstrom": {"P": [[5.061, 3.745, 6.101], [9.75, 1.325, 0.401], [4.812, 6.409, 3.78], [6.256, 4.864, 3.12], [3.661, 5.208, 5.278], [9.14, 14.242, 1.15], [6.946, 4.502, 5.281]], "Sb": [[13.91, 12.719, 12.01], [4.865, 14.612, 7.914], [8.717, 10.588, 0.569], [9.16, 9.721, 6.621], [6.962, 12.731, 3.669], [10.912, 6.665, 8.686], [6.602, 8.618, 3.79], [10.715, 0.674, 12.9], [13.848, 5.399, 1.666], [10.241, 3.02, 6.443], [10.798, 2.786, 2.504], [12.61, 13.11, 2.48], [11.815, 10.861, 9.269], [3.165, 7.918, 10.414], [14.256, 10.096, 0.311], [8.256, 5.08, 14.467], [4.941, 10.503, 7.071], [14.113, 7.947, 11.675], [13.058, 9.06, 5.606], [1.91, 8.432, 4.638], [13.282, 3.827, 11.056], [13.738, 1.269, 5.245], [6.165, 2.343, 10.777], [12.552, 0.328, 9.32], [0.416, 5.866, 7.679], [7.699, 13.572, 10.172], [3.508, 9.804, 1.29]], "Te": [[9.055, 8.012, 12.743], [1.248, 2.704, 4.434], [6.643, 8.082, 6.628], [12.172, 4.171, 4.689], [10.447, 7.269, 5.812], [3.793, 12.677, 0.117], [3.602, 1.145, 10.162], [4.323, 3.007, 13.711], [4.579, 13.072, 10.33], [6.174, 6.529, 11.025], [4.546, 10.7, 3.842], [14.646, 6.615, 4.693], [2.353, 14.822, 1.306], [14.288, 12.774, 9.106], [14.405, 13.354, 4.92], [8.108, 4.665, 8.09], [10.677, 13.309, 10.555], [10.551, 8.407, 0.294], [8.91, 10.399, 3.6], [8.363, 10.732, 12.551], [4.43, 1.552, 2.186], [12.39, 9.851, 2.503], [1.069, 10.508, 2.551], [9.613, 14.272, 3.637], [5.454, 5.502, 14.603], [2.411, 13.804, 4.542], [1.785, 4.025, 13.463], [7.528, 2.464, 0.434], [1.324, 10.127, 9.98], [7.424, 0.24, 12.498], [10.822, 12.836, 14.863], [10.72, 2.571, 10.664], [1.382, 5.538, 10.463], [11.521, 11.566, 6.441], [5.504, 10.288, 9.877], [12.37, 10.109, 12.318], [5.415, 9.812, 13.123], [1.465, 11.355, 12.534], [12.836, 4.258, 8.179], [8.093, 2.355, 4.68], [0.031, 7.158, 14.62], [9.341, 9.198, 9.445], [6.486, 8.504, 0.511], [13.316, 8.218, 8.563], [8.331, 4.751, 11.456], [5.367, 4.764, 8.696], [0.398, 0.907, 7.975], [13.136, 1.133, 2.338], [14.672, 0.709, 11.613], [2.719, 12.902, 7.171], [3.033, 8.136, 13.262], [11.532, 4.376, 0.238], [11.879, 6.179, 11.862], [0.717, 10.185, 6.543], [8.308, 6.206, 2.553], [10.965, 0.279, 6.687], [7.005, 12.433, 6.814], [13.277, 1.943, 13.703], [3.041, 6.797, 2.066], [5.195, 0.186, 4.507], [1.012, 3.521, 1.261], [14.506, 13.109, 0.324], [3.217, 7.08, 7.013], [6.64, 13.378, 0.745], [7.706, 1.137, 8.699], [1.769, 3.227, 7.137]]}}, "structure_relaxed_by_dft": {"cubic_cell_side_angstrom": 15.095, "positions_angstrom": {"P": [[5.159, 3.579, 6.271], [10.054, 1.498, 0.379], [4.993, 6.228, 4.05], [6.378, 4.621, 3.32], [3.812, 5.071, 5.534], [9.271, 14.629, 1.015], [7.032, 4.407, 5.46]], "Sb": [[14.362, 13.119, 12.27], [4.951, 14.71, 7.951], [8.765, 10.944, 0.301], [9.341, 10.142, 6.554], [7.12, 12.739, 3.54], [11.088, 6.948, 8.776], [6.776, 8.521, 3.828], [10.637, 0.644, 13.033], [14.25, 5.049, 2.018], [10.388, 2.931, 6.882], [10.305, 3.556, 2.796], [13.032, 13.47, 2.397], [12.051, 11.208, 9.359], [3.134, 7.814, 10.679], [14.648, 9.888, 0.466], [8.354, 5.2, 14.615], [5.24, 10.633, 7.153], [14.2, 8.353, 11.528], [13.191, 9.433, 5.094], [1.954, 8.497, 4.982], [13.116, 4.122, 11.344], [13.926, 1.36, 5.193], [5.986, 2.492, 10.949], [12.792, 0.479, 9.325], [0.505, 5.93, 7.906], [7.819, 13.92, 10.353], [3.555, 9.382, 1.496]], "Te": [[8.918, 8.415, 12.507], [1.139, 2.929, 4.257], [6.954, 8.243, 6.725], [12.134, 4.151, 4.937], [10.833, 7.754, 5.764], [4.01, 12.429, 0.195], [3.546, 1.154, 10.061], [4.616, 2.971, 14.121], [4.622, 13.292, 10.384], [5.952, 6.633, 11.087], [4.645, 10.475, 3.906], [14.709, 6.877, 4.867], [2.657, 14.832, 1.211], [14.476, 13.201, 9.223], [14.694, 13.63, 4.793], [8.339, 4.88, 8.365], [10.805, 13.633, 10.564], [10.586, 8.715, 14.888], [9.045, 10.299, 3.427], [8.051, 11.078, 12.599], [4.724, 1.358, 2.08], [12.334, 9.849, 2.064], [1.131, 10.486, 2.765], [9.607, 14.347, 3.477], [5.594, 5.613, 14.978], [2.531, 13.995, 4.445], [2.007, 3.907, 13.833], [7.76, 2.541, 0.408], [1.328, 10.293, 10.115], [7.477, 0.415, 12.667], [10.852, 13.065, 14.928], [10.567, 2.831, 11.087], [1.264, 5.635, 10.702], [11.769, 11.807, 6.487], [5.724, 10.644, 9.932], [12.596, 10.541, 12.402], [5.247, 9.639, 13.303], [1.714, 11.705, 12.502], [13.09, 4.336, 8.495], [8.277, 2.253, 5.069], [0.188, 6.937, 0.184], [9.593, 9.44, 9.379], [6.47, 8.586, 0.543], [13.598, 8.455, 8.709], [8.232, 4.868, 11.734], [5.577, 4.781, 8.799], [0.472, 0.931, 7.91], [12.754, 1.217, 2.511], [15.012, 0.957, 11.991], [2.735, 12.933, 7.06], [2.829, 8.155, 13.539], [11.739, 5.059, 0.78], [11.786, 6.587, 11.825], [0.617, 10.441, 6.658], [8.531, 5.944, 2.871], [11.312, 0.201, 6.792], [7.246, 12.652, 6.785], [13.304, 1.407, 14.066], [3.084, 6.572, 2.439], [5.352, 15.019, 4.436], [0.571, 2.731, 0.807], [14.955, 13.043, 0.291], [3.342, 7.055, 7.345], [6.633, 13.388, 0.606], [7.57, 1.22, 8.818], [1.748, 3.261, 6.971]]}}, "run_times": ["melt and quench on a learned NEP in LAMMPS, and an anneal on PET-MAD-S 1.6, 6 runs (100 atoms): 1,023 to 1,690 s each on 4 vCPUs (AMD EPYC).", "r²SCAN+rVV10 relaxation in VASP, 6 runs (100 atoms): 760 to 2,750 s each on 16 vCPUs (AMD EPYC, Intel Xeon).", "r²SCAN response to a field in VASP, with no result, 2 runs: 111 to 16,643 s each on 16 vCPUs (AMD EPYC).", "r²SCAN+rVV10 elastic constants in VASP, 6 runs (100 atoms): 878 to 1,295 s each on 16 vCPUs (AMD EPYC, Intel Xeon).", "HSE06 levels in VASP, 4 runs (100 atoms): 221 to 290 s each on 16 vCPUs (AMD EPYC).", "r²SCAN optical spectrum in VASP, 4 runs (100 atoms): 658 to 784 s each on 16 vCPUs (AMD EPYC, Intel Xeon).", "r²SCAN response to a field in VASP, 2 runs (100 atoms): 2,379 to 8,202 s each on 16 vCPUs (AMD EPYC, Intel Xeon).", "r²SCAN+rVV10 force constants in VASP, 2 runs (100 atoms): 612 to 709 s each on 16 vCPUs (Intel Xeon)."]}